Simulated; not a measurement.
{"formula": "MgMoO4", "space_group": "Cmcm", "property": "infrared spectrum", "method": {"name": "r²SCAN, from the harmonic vibrations at Γ and the Born charges", "program": "dft", "known_error": "In our tests of r²SCAN on 200 measured infrared and Raman lines of 41 crystals, half of the frequencies were within 1.6% and nine in ten within 7%, soft ones worst, but no intensity was compared with a measurement."}, "notes": ["By symmetry, the optical modes are 5Ag + 4B1g + 2B2g + 4B3g, seen in Raman spectra alone; 5B1u + 6B2u + 4B3u, seen in infrared spectra alone; and 3Au, seen in neither.", "Only a few kinds of bond are examined in naming a mode's motion, so it may also stretch others.", "The lines are at their harmonic, transverse frequencies. Stability away from Γ wasn't calculated. Intensities are areas, averaged over directions and for a mole of the formula as it's written. A relative one has the largest as 100, and is null where symmetry forbids the line. Brackets give the direction of the field that is absorbed. Only the main shares of the kinetic energy are given.", "The remaining notes are on the crystal's structure and ground state.", "In a wide-gap oxide of Ti, V, Nb, Ta, Mo or W, the gap in r²SCAN is typically 0 to 15% below the measured edge of absorption, by our tests."], "caution": "The crystal's structure or ground state is in some doubt; see the notes after the results.", "values": {"infrared_active_lines": 15, "strongest_line_cm-1": 773, "its_intensity_km_per_mol": 925, "total_intensity_km_per_mol": 3822, "highest_polar_longitudinal_frequency_cm-1": 1010, "lines": [{"frequency_cm-1": 113, "symmetry": "B3g", "relative_intensity": null, "raman_active": true, "kinetic_energy": "Mo 60%, O 40%", "motion": "shifts MoO₄ groups"}, {"frequency_cm-1": 138, "symmetry": "B1g", "relative_intensity": null, "raman_active": true, "kinetic_energy": "Mo 70%, O 30%", "motion": "shifts MoO₄ groups"}, {"frequency_cm-1": 158, "symmetry": "Ag", "relative_intensity": null, "raman_active": true, "kinetic_energy": "Mo 70%, O 30%", "motion": "shifts MoO₄ groups"}, {"frequency_cm-1": 172, "symmetry": "B1u (∥ c)", "relative_intensity": 2, "raman_active": false, "kinetic_energy": "O 64%, Mg 34%", "motion": "turns MoO₄ groups"}, {"frequency_cm-1": 186, "symmetry": "B1g", "relative_intensity": null, "raman_active": true, "kinetic_energy": "O 100%", "motion": "turns MoO₄ groups"}, {"frequency_cm-1": 201, "symmetry": "B3u (∥ a)", "relative_intensity": 4, "raman_active": false, "kinetic_energy": "O 90%", "motion": "turns MoO₄ groups"}, {"frequency_cm-1": 208, "symmetry": "Au", "relative_intensity": null, "raman_active": false, "kinetic_energy": "O 100%", "motion": "turns MoO₄ groups"}, {"frequency_cm-1": 221, "symmetry": "B1u (∥ c)", "relative_intensity": 1, "raman_active": false, "kinetic_energy": "Mg 66%, Mo 19%, O 15%"}, {"frequency_cm-1": 236, "symmetry": "B2g", "relative_intensity": null, "raman_active": true, "kinetic_energy": "O 100%", "motion": "turns MoO₄ groups"}, {"frequency_cm-1": 243, "symmetry": "Au", "relative_intensity": null, "raman_active": false, "kinetic_energy": "Mg 95%"}, {"frequency_cm-1": 284, "symmetry": "B3g", "relative_intensity": null, "raman_active": true, "kinetic_energy": "O 83%, Mo 17%", "motion": "turns MoO₄ groups"}, {"frequency_cm-1": 298, "symmetry": "B3u (∥ a)", "relative_intensity": 11, "raman_active": false, "kinetic_energy": "Mg 39%, O 38%, Mo 24%"}, {"frequency_cm-1": 304, "symmetry": "B2u (∥ b)", "relative_intensity": 12, "raman_active": false, "kinetic_energy": "Mg 62%, O 25%"}, {"frequency_cm-1": 315, "symmetry": "B3u (∥ a)", "relative_intensity": 46, "raman_active": false, "kinetic_energy": "O 60%, Mg 38%"}, {"frequency_cm-1": 351, "symmetry": "B2u (∥ b)", "relative_intensity": 12, "raman_active": false, "kinetic_energy": "O 63%, Mg 20%, Mo 16%", "motion": "bends MoO₄ groups"}, {"frequency_cm-1": 355, "symmetry": "Ag", "relative_intensity": null, "raman_active": true, "kinetic_energy": "O 97%", "motion": "bends MoO₄ groups"}, {"frequency_cm-1": 359, "symmetry": "B1u (∥ c)", "relative_intensity": 24, "raman_active": false, "kinetic_energy": "Mg 56%, O 44%", "motion": "stretches Mg–O"}, {"frequency_cm-1": 360, "symmetry": "B2g", "relative_intensity": null, "raman_active": true, "kinetic_energy": "O 100%", "motion": "bends MoO₄ groups"}, {"frequency_cm-1": 374, "symmetry": "Ag", "relative_intensity": null, "raman_active": true, "kinetic_energy": "O 93%", "motion": "bends MoO₄ groups"}, {"frequency_cm-1": 381, "symmetry": "B1g", "relative_intensity": null, "raman_active": true, "kinetic_energy": "O 92%", "motion": "bends MoO₄ groups"}, {"frequency_cm-1": 381, "symmetry": "Au", "relative_intensity": null, "raman_active": false, "kinetic_energy": "O 95%", "motion": "bends MoO₄ groups"}, {"frequency_cm-1": 387, "symmetry": "B1u (∥ c)", "relative_intensity": 10, "raman_active": false, "kinetic_energy": "O 61%, Mg 31%", "motion": "bends MoO₄ groups"}, {"frequency_cm-1": 394, "symmetry": "B3g", "relative_intensity": null, "raman_active": true, "kinetic_energy": "O 96%", "motion": "bends MoO₄ groups"}, {"frequency_cm-1": 395, "symmetry": "B2u (∥ b)", "relative_intensity": 3, "raman_active": false, "kinetic_energy": "Mg 75%, O 25%", "motion": "stretches Mg–O"}, {"frequency_cm-1": 414, "symmetry": "B2u (∥ b)", "relative_intensity": 29, "raman_active": false, "kinetic_energy": "O 71%, Mg 29%", "motion": "bends MoO₄ groups"}, {"frequency_cm-1": 749, "symmetry": "B1g", "relative_intensity": null, "raman_active": true, "kinetic_energy": "O 79%, Mo 21%", "motion": "stretches Mo–O antisymmetrically"}, {"frequency_cm-1": 773, "symmetry": "B3u (∥ a)", "relative_intensity": 100, "raman_active": false, "kinetic_energy": "O 77%, Mo 22%", "motion": "stretches Mo–O antisymmetrically"}, {"frequency_cm-1": 814, "symmetry": "Ag", "relative_intensity": null, "raman_active": true, "kinetic_energy": "O 84%, Mo 16%", "motion": "stretches Mo–O antisymmetrically"}, {"frequency_cm-1": 828, "symmetry": "B2u (∥ b)", "relative_intensity": 58, "raman_active": false, "kinetic_energy": "O 87%", "motion": "stretches Mo–O"}, {"frequency_cm-1": 891, "symmetry": "B1u (∥ c)", "relative_intensity": 77, "raman_active": false, "kinetic_energy": "O 81%, Mo 19%", "motion": "stretches Mo–O antisymmetrically"}, {"frequency_cm-1": 931, "symmetry": "B3g", "relative_intensity": null, "raman_active": true, "kinetic_energy": "O 80%, Mo 20%", "motion": "stretches Mo–O antisymmetrically"}, {"frequency_cm-1": 962, "symmetry": "Ag", "relative_intensity": null, "raman_active": true, "kinetic_energy": "O 96%", "motion": "stretches Mo–O"}, {"frequency_cm-1": 971, "symmetry": "B2u (∥ b)", "relative_intensity": 24, "raman_active": false, "kinetic_energy": "O 94%", "motion": "stretches Mo–O"}]}, "structure": {"cell": {"a": 5.738, "b": 8.616, "c": 6.351}, "sites": [["Mg", "4a", 0, 0, 0], ["Mo", "4c", 0, 0.3562, 0.25], ["O", "8f", 0, 0.2376, 0.0296], ["O", "8g", 0.2421, 0.9763, 0.25]], "relaxed_in": "r²SCAN", "starting_structure": "a calculated one from the Open Quantum Materials Database"}, "ground_state": {"method": "r²SCAN", "program": "dft", "energy_above_hull_meV_per_atom": 8, "magnetic_order": "none"}, "notes_on_the_results": {"notes": ["The Born charges, as means over directions and each element's atoms, are 2.55 for Mg, 3.80 for Mo and −1.59 for O. A line's dipole needn't follow from the mean Born charges, since their principal values run from −3.19 to −0.77 for O.", "The remaining notes are on the crystal's structure and ground state.", "The crystal lies 8 meV per atom above another structure of this formula, a measured one (COD 2300504) in space group C2/m."]}, "run_times": {"this_property": ["r²SCAN DFPT Γ-point phonons, permittivity and Born charges with their ground state (12 atoms, 60 k-points, further k-points of its own for the field's response): 21 s on 16 vCPUs (AMD EPYC)."]}}